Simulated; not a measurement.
{"material": "amorphous Fe₆₂Zr₂₀P₁₈", "nominal_atomic_percent": {"Fe": 62.0, "P": 18.0, "Zr": 20.0}, "how_its_cells_were_made": "The learned potential PET-OMat-S 1.0 cooled 4 melts of about 100 atoms (starting temperature 2000 to 2100 K) at 22 to 23 K/ps, with its pressure corrected to DFT's, to 45% of their starting temperature, and then to 300 K in a few ps. VASP, in r²SCAN at one k-point, with collinear spin from a ferromagnetic start, then relaxed each glass's atoms and volume at 0 K. So fast a quench leaves more disorder than a real glass has, and the composition may really crystallise or unmix.", "cell": "Number 2 of 4. One cell's values scatter about the glass's.", "atoms_in_the_cell": {"Fe": 62, "P": 18, "Zr": 20}, "structure": {"method": "A learned potential's quench, relaxed in r²SCAN by VASP.", "cubic_cell_side_angstrom": 11.21, "positions_angstrom": {"Fe": [[1.53, 7.45, 5.79], [6.69, 9.43, 8.97], [0.76, 0.05, 7.21], [0.43, 10.82, 0.46], [1.78, 4.73, 5.41], [7.35, 3.13, 9.72], [10.97, 10.6, 9.35], [5.16, 6.91, 8.22], [7.24, 0.42, 10.52], [7.09, 7.44, 10.13], [9.92, 7.69, 6.17], [9.52, 4.3, 7.87], [3.14, 5.95, 9.3], [7.56, 1.25, 5.78], [0.33, 8.9, 2.05], [7.4, 3.43, 7.26], [0.01, 3.7, 4.0], [2.47, 9.61, 6.28], [7.24, 7.72, 7.21], [4.45, 9.36, 2.68], [0.9, 6.74, 1.33], [3.56, 1.47, 9.04], [6.43, 10.49, 3.94], [3.19, 3.77, 10.7], [8.75, 0.05, 4.18], [0.19, 1.21, 4.24], [1.09, 1.69, 2.01], [7.95, 8.73, 5.05], [7.62, 7.13, 1.4], [5.26, 5.44, 10.72], [2.17, 3.78, 8.55], [3.32, 2.68, 6.59], [5.92, 5.48, 6.34], [9.29, 6.99, 3.86], [3.05, 6.12, 0.41], [10.27, 5.14, 2.02], [3.63, 2.23, 2.42], [3.38, 5.72, 6.82], [4.59, 9.71, 7.73], [10.23, 11.07, 2.34], [6.22, 9.65, 0.86], [2.4, 10.36, 9.02], [6.87, 6.25, 4.17], [9.82, 1.2, 0.13], [2.84, 7.97, 7.97], [7.15, 3.74, 4.73], [0.48, 8.91, 7.57], [7.73, 0.16, 1.84], [8.88, 10.13, 6.87], [9.34, 3.03, 5.61], [8.28, 5.62, 6.02], [8.62, 9.15, 2.76], [0.42, 6.51, 3.77], [10.95, 3.51, 9.52], [6.32, 1.8, 3.59], [9.61, 8.53, 8.75], [7.24, 5.46, 8.61], [2.38, 8.63, 3.68], [4.97, 10.85, 10.1], [1.09, 5.01, 10.7], [10.65, 5.36, 5.71], [9.2, 3.74, 11.15]], "P": [[6.51, 8.32, 3.13], [9.93, 7.41, 1.69], [5.04, 0.37, 2.38], [8.64, 10.59, 9.13], [2.89, 6.35, 4.28], [7.52, 5.34, 10.96], [6.48, 10.04, 6.36], [9.18, 6.51, 7.97], [10.05, 0.77, 5.99], [4.4, 4.25, 1.44], [1.28, 10.75, 2.87], [3.21, 0.39, 7.09], [2.73, 8.19, 1.35], [11.2, 3.33, 0.82], [9.02, 4.72, 3.94], [7.69, 2.17, 0.67], [5.6, 2.63, 6.0], [2.13, 2.66, 4.29]], "Zr": [[0.57, 2.78, 6.69], [4.71, 8.05, 5.44], [1.92, 4.49, 2.3], [1.12, 8.31, 10.35], [11.03, 9.61, 4.82], [3.07, 10.8, 0.85], [5.17, 1.99, 0.12], [0.68, 6.05, 7.99], [9.34, 1.67, 8.36], [4.38, 8.28, 10.42], [1.3, 1.63, 10.23], [9.3, 2.38, 2.72], [4.72, 6.71, 2.32], [6.07, 0.92, 8.03], [6.96, 4.33, 2.01], [9.82, 6.28, 10.5], [9.13, 9.45, 0.17], [4.9, 3.94, 8.43], [3.24, 0.27, 4.42], [4.45, 4.18, 4.3]]}}, "density": {"method": "The volume that VASP's r²SCAN gave after the learned potential's quench.", "known_error": "Against 31 measured amorphous metals it was 3% high on average, and its root-mean-square error in a change was 9%.", "g_per_cm3": 6.89}}